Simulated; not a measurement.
{"formula": "Zr3Co", "space_group": "Cmcm", "property": "a calculation that gave no result", "of": {"calculation": "the Raman spectrum"}, "method": {"name": "the Raman spectrum, for the crystal as relaxed in r²SCAN", "program": "dft"}, "notes": ["The remaining notes are on the crystal's structure and ground state.", "r²SCAN puts the magnetic metals Cr, Fe and Co too low in energy beside many of their compounds, so one that has been made can seem unstable, most of all where that element is among its competing phases.", "r²SCAN can give a metal moments that are too large, or that the real one lacks, and can choose the wrong order."], "caution": "The crystal's structure or ground state is in some doubt; see the notes after the results.", "structure": {"cell": {"a": 3.201, "b": 10.823, "c": 9.206}, "sites": [["Zr", "4c", 0, 0.083, 0.25], ["Zr", "8f", 0, 0.3666, 0.0557], ["Co", "4c", 0, 0.7746, 0.25]], "relaxed_in": "r²SCAN", "starting_structure": "a measured one from the Crystallography Open Database"}, "ground_state": {"method": "r²SCAN", "program": "dft", "energy_above_hull_meV_per_atom": 24, "magnetic_order": "antiferromagnetic"}, "notes_on_the_results": {"notes": ["The electrons settled in another magnetic state.", "The remaining notes are on the crystal's structure and ground state.", "Learned potentials relaxed some other structures of this formula and put them higher, and DFT didn't calculate them, so one may still be lower."]}, "run_times": {"this_calculation": ["r²SCAN finite-difference Γ-point phonons with their ground state (16 atoms, 288 k-points, spin-polarised): 45 min on 16 vCPUs (AMD EPYC)."]}}